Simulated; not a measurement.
{"compound": "Ni(C8H16N3S2)2", "formula": "C16H32N6NiS4", "g_per_mol": 495.4, "ligands_with_charges_guessed_from_their_bond_lengths": {"C8H16N3S2": "CCN(CC)C([S-])=NC(=S)N(C)C, bound by 2 S"}, "crystal": "The start is a measured structure (at 100 K, Ramasamy et al., 2010, doi:10.1021/cm102140t; COD 4000917). As it's used here, it's in P2_1/c and is made of molecules, with 2 C16H32N6NiS4 in a primitive cell.", "method": "Plane-wave PAW DFT in VASP 6.6.1, at 520 eV, without spin–orbit coupling. rev-vdW-DF2 relaxed the crystal, with its cell and in its starting symmetry unless a mode at Γ proved clearly unstable, and the free molecule. r²SCAN-D4, r²SCAN+rVV10 and, in all but the dearest crystals, PBE0-D4 are single points on those structures. The compound is taken to stay this crystal and to evaporate whole: melting, other crystal forms, the loss of a ligand and decomposition weren't calculated, so a value doesn't show that it can be sublimed. Each molecule is in a cube that keeps it over 9 Å from its images, with a dipole correction. The crystal's k-mesh is 2×2×1 for its energies, in a primitive cell of 8.2×8.3×17.2 Å, and repeats over at least 10.5 Å for its relaxation. PBE0's exact exchange is cut off at 7 Å in both phases. No larger or smaller molecule was tried in the vapour. Every method shares rev-vdW-DF2's harmonic vibrations. The crystal has no thermal expansion or disorder, which overstates the entropy of sublimation and the pressure. The gas is ideal, with one conformer and any mirror image. Above its melting point the real pressure is the liquid's, which is lower. The vibrations come from finite differences, of 0.007 Å in the gas and 0.007 Å in the crystal, in a cell of 354 atoms at one k-point, with Phonopy and no dipole–dipole correction. Imaginary modes count as real, and none as under 8 cm⁻¹. By our own approximation, each group that can turn has a weak further spring, so that its entropy tends to a free rotor's and doesn't grow without limit.", "known_errors": ["In a check against measurements, rev-vdW-DF2 met our marks for enthalpies and temperatures, but missed our mark for changes between like compounds. They're mostly halides, carbonyls, cyclopentadienyls and β-diketonates, with no amide or alkoxide. Some vibrations, single points and gases' shapes were redone after its first scores.", "On 69 measured crystals the enthalpy's mean error was 13% in rev-vdW-DF2, 13% in r²SCAN-D4, 19% in r²SCAN+rVV10 and 11% in PBE0-D4, with biases of +8%, +3%, +17% and +3%. Part of that is the measurements', as two of one compound differ by 13% on average, in the 39 that have several. In rev-vdW-DF2 the change between 92 like pairs was off by 14 kJ/mol (81% of its mean size), with the right sign in 40 of the 53 changes of 10 kJ/mol or more.", "On 29, the kelvins at which a measured pressure is reached were off by 8%, 12%, 8% and 12%, in that order of methods, and the pressures by a mean 1.0, 1.6, 1.0 and 1.7 powers of ten. For the 16 metal-organics, hypothetical packings included, log10 of the calculated pressure over the measured one averaged +1.2, +1.9, +0.1 and +2.4, and 9 M(acac)3's entropies of sublimation were 12 to 20% too high, which r²SCAN+rVV10's high enthalpies offset.", "Hypothetical packings were off by 24% in 25 enthalpies and 15% in 6 temperatures, in rev-vdW-DF2. The worst temperature, ZrBr4's, was off by -44%.", "A second DFT program, our DFT code, repeated 44 early crystals' static energies on the same structures. It differed by a mean 1.5% in r²SCAN+rVV10, but was always lower in rev-vdW-DF2: by 4 to 7% for compounds with carbon, and by up to 18% for halides.", "In small crystals, 680 eV (six tested) or finer grids (five) moved the static energies by 0.6% at most. Another 3 Å on the least vacuum and the mesh's least repeat (eleven) moved them by up to 0.3%, or 2% in SbI3. A larger cell for the vibrations moved six crystals' entropies by up to 1.6%, and their lowest optical modes by up to 7%, but in 39 whose first cell had forces of over 0.04 eV/Å it moved the entropy by up to 6%, and in 17 of those a low mode by 10 to 58%. ", "For a random 30 early molecules of over 35 atoms, a longer search of the gas's shapes, from another seed, gained at most 0.6 kJ/mol (0.3% of the static energy). "], "spin": {"net_unpaired_electrons": "0", "about": "The lowest that was found in r²SCAN, for the molecule in its starting shape. It's held in both phases, with the crystal's molecules parallel.", "others_in_kJ_per_mol_above_it": {"2": 104}}, "sublimation": [{"change": "Ni(C8H16N3S2)2, crystal → Ni(C8H16N3S2)2, gas", "static_energy_kJ_per_mol": {"rev-vdW-DF2": 224.3, "r²SCAN-D4": 207.0, "r²SCAN+rVV10": 231.0, "PBE0-D4": 201.5, "range": "29.5 kJ/mol, 14% of their mean size"}, "enthalpy_at_298_K_kJ_per_mol": {"rev-vdW-DF2": 218.8, "r²SCAN-D4": 201.5, "r²SCAN+rVV10": 225.4, "PBE0-D4": 196.0, "range": "29.4 kJ/mol, 14% of their mean size"}, "entropy_at_298_K_and_1_bar_J_per_mol_K": 321, "zero_point_change_kJ_per_mol": -7.0}], "vapour_pressure_over_the_crystal": {"°C": [25, 275, 325, 375], "log10_Pa": {"r²SCAN-D4": [-13.5, 2.4, 4.0, 5.3], "r²SCAN+rVV10": [-17.7, 0.1, 1.9, 3.4], "PBE0-D4": [-12.6, 2.9, 4.5, 5.7]}, "K_at_which_it_is_133_Pa_(1_Torr)": {"rev-vdW-DF2": 587, "r²SCAN-D4": 540, "r²SCAN+rVV10": 606, "PBE0-D4": 525, "range": "81 K, 14% of their mean size"}}, "parts_of_the_first_static_energy_kJ_per_mol": {"parting_the_rigid_molecules_in_rev-vdW-DF2": 235.1, "their_relaxing_in_the_gas_in_rev-vdW-DF2": -10.8, "the_D4_term_of_r²SCAN-D4": 121.5, "the_D4_term_of_PBE0-D4": 204.4}, "in_rev-vdW-DF2": {"mean_bonds_Å": {"measured": {"Ni–S": 2.178}, "relaxed_crystal": {"Ni–S": 2.174}, "gas": {"Ni–S": 2.158}}, "crystal": {"density_g_per_cm3": 1.509, "short_contacts_between_molecules_Å": {"C···H": 2.71, "H···H": 2.2, "N···H": 2.68, "Ni···C": 3.6}, "lowest_optical_modes_at_Γ_cm-1": "21 30 33 38 48 51 54 59 59 63 63 66", "space_group": "P2_1/c", "hall_symbol": "-P 2ybc", "cell_Å_and_degrees": [8.163, 17.159, 8.288, 90.0, 110.089, 90.0], "fractional_sites": "Ni 0.5000 0.0000 0.0000; S 0.7309 0.9473 0.1867; S 0.4988 0.9296 0.7827; N 0.8481 0.8891 0.9335; N 0.0531 0.9228 0.1849; N 0.6949 0.8331 0.6781; C 0.8808 0.9193 0.0893; C 0.6949 0.8820 0.8075; C 0.1800 0.8906 0.1141; C 0.1238 0.9580 0.3548; C 0.4203 0.7627 0.5213; C 0.9784 0.8287 0.6282; C 0.5483 0.8268 0.5163; C 0.8487 0.7855 0.6915; H 0.1453 0.8304 0.0701; H 0.3093 0.8920 0.2144; H 0.1856 0.9249 0.0038; H 0.0250 0.9952 0.3777; H 0.2387 0.9933 0.3618; H 0.1652 0.9132 0.4566; H 0.4840 0.7050 0.5436; H 0.3678 0.7748 0.6246; H 0.3106 0.7599 0.3983; H 0.9136 0.8509 0.4968; H 0.0845 0.7893 0.6267; H 0.0369 0.8781 0.7130; H 0.6034 0.8154 0.4141; H 0.4829 0.8839 0.4887; H 0.7998 0.7327 0.6139; H 0.9109 0.7672 0.8258"}, "gas": {"Ni(C8H16N3S2)2": {"search": "The learned potential OrbMol-v2 relaxed 48 shaken starts, with any groups turned, and no other isomer tried. DFT relaxed the shape that it has in the crystal's start, and the potential's lowest. They ended within 0.3 kJ/mol.", "ligand_atoms_at_bonding_distance": "Ni has 4 S", "dipole_D": 0.0, "symmetry_within_0.3_Å": {"symmetry_number": 1}, "lowest_modes_cm-1": "3i 10 22 37 40 47 56 60 66 73 74 79", "structure_Å": "Ni 0.000 0.000 0.000; S -1.377 0.656 -1.524; S 1.377 -0.656 1.524; S 0.810 -1.652 -1.132; S -0.810 1.652 1.132; N -1.397 -1.813 -2.813; N 1.397 1.813 2.813; N -2.845 -0.218 -3.523; N 2.845 0.218 3.523; N -0.047 -3.633 -2.650; N 0.047 3.633 2.650; C -1.847 -0.570 -2.652; C 1.847 0.570 2.652; C -0.320 -2.354 -2.245; C 0.320 2.354 2.245; C -3.193 -1.126 -4.611; C -3.429 1.114 -3.508; C 3.193 1.126 4.611; C 3.429 -1.114 3.508; C 2.348 -4.308 -2.815; C -2.076 -4.977 -3.163; C -2.348 4.308 2.815; C 2.076 4.977 3.163; C 1.020 -4.445 -2.070; C -0.840 -4.264 -3.708; C -1.020 4.445 2.070; C 0.840 4.264 3.708; H -2.360 -1.241 -5.326; H -4.062 -0.716 -5.140; H -3.440 -2.122 -4.220; H -3.706 1.397 -2.482; H -4.328 1.111 -4.137; H -2.727 1.878 -3.887; H 2.360 1.241 5.326; H 4.062 0.716 5.140; H 3.440 2.122 4.220; H 3.706 -1.397 2.482; H 4.328 -1.111 4.137; H 2.727 -1.878 3.887; H 2.240 -4.589 -3.875; H 2.710 -3.272 -2.763; H 3.107 -4.966 -2.364; H -1.799 -5.751 -2.431; H -2.631 -5.465 -3.979; H -2.740 -4.254 -2.668; H -2.240 4.589 3.875; H -2.710 3.272 2.763; H -3.107 4.966 2.364; H 1.799 5.751 2.431; H 2.631 5.465 3.979; H 2.740 4.254 2.668; H 0.676 -5.493 -2.090; H 1.143 -4.152 -1.017; H -0.179 -4.979 -4.226; H -1.133 -3.489 -4.428; H -0.676 5.493 2.090; H -1.143 4.152 1.017; H 0.179 4.979 4.226; H 1.133 3.489 4.428"}}}, "doubts": ["Some of these results are doubtful; see the notes after them."], "notes_on_the_results": {"doubts": ["Free Ni(C8H16N3S2)2 has 2 modes under 15 cm⁻¹ in size. Unless it's only a group's turning, such a mode swings too far in the harmonic model, and each may overstate the pressure two to four times."]}, "run_times": ["r²SCAN single point on a molecule, to choose its spin, in VASP, 2 runs (59 atoms): 140 to 301 s each on 16 vCPUs (AMD EPYC, Intel Xeon).", "rev-vdW-DF2 relaxation of a crystal and its cell in VASP (118 atoms): 932 s on 16 vCPUs (AMD EPYC).", "rev-vdW-DF2 force constants of a crystal by finite differences in VASP, 36 runs (354 atoms): 2,653 to 10,017 s each on 32 vCPUs (AMD EPYC, Intel Xeon).", "phonons and free energies from the force constants, in Phonopy, 2 runs (118 atoms): 3 to 5 s each on 4 vCPUs (Intel Xeon).", "single points on a crystal, up to r²SCAN+rVV10, in VASP (118 atoms): 736 s on 16 vCPUs (AMD EPYC).", "single points on a crystal, up to PBE0, in VASP (118 atoms): 3,602 s on 16 vCPUs (AMD EPYC).", "rev-vdW-DF2 single point on a molecule in its crystal's shape, in VASP (59 atoms): 538 s on 16 vCPUs (AMD EPYC).", "a search of a molecule's shapes, with the learned potential OrbMol-v2 (59 atoms): 221 s on 8 vCPUs (AMD EPYC).", "rev-vdW-DF2 relaxation of a molecule in VASP, 2 runs (59 atoms): 2,992 to 3,351 s each on 16 vCPUs (AMD EPYC, Intel Xeon).", "rev-vdW-DF2 force constants of a molecule by finite differences in VASP, 6 runs (59 atoms): 2,797 to 4,864 s each on 16 vCPUs (AMD EPYC).", "single points on a molecule, up to r²SCAN+rVV10, in VASP (59 atoms): 933 s on 16 vCPUs (AMD EPYC).", "single points on a molecule, up to PBE0, in VASP (59 atoms): 783 s on 16 vCPUs (AMD EPYC)."]}